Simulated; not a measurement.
{"formula": "LaVON2", "space_group": "P1", "property": "electric field gradients and quadrupole couplings", "method": {"name": "r²SCAN", "program": "dft", "known_error": "In our tests on 74 crystals, 83 quadrupole couplings of various elements lay typically 10% from the measured ones, and within 25% four times in five, though small ones can be far off."}, "notes": ["The gradients are for atoms at rest. Vzz is the tensor's principal value of largest size. A coupling is the size of eQVzz/h, for the isotope's tabulated quadrupole moment Q (Stone, IAEA, INDC(NDS)-0833, 2021). A site's number counts its element's sites in the structure's order.", "The remaining notes are on the crystal's structure and ground state.", "The gap in r²SCAN is typically 20 to 30% too narrow, by our tests."], "caution": "Some of these results are doubtful; see the notes after them.", "structure": {"cell": {"a": 5.512, "b": 5.473, "c": 9.608, "alpha": 74.09, "beta": 74.76, "gamma": 61.19}, "sites": [["La", "1a", 0, 0, 0], ["La", "1a", 0.2312, 0.2567, 0.2571], ["La", "1a", 0.4592, 0.5146, 0.5199], ["La", "1a", 0.7191, 0.7668, 0.7552], ["V", "1a", 0.0645, 0.1682, 0.6288], ["V", "1a", 0.3819, 0.3614, 0.8989], ["V", "1a", 0.6089, 0.6053, 0.147], ["V", "1a", 0.8407, 0.9005, 0.3903], ["O", "1a", 0.2598, 0.7498, 0.7289], ["O", "1a", 0.3005, 0.2148, 0.7249], ["O", "1a", 0.8347, 0.7189, 0.2123], ["O", "1a", 0.9948, 0.5006, 0.954], ["N", "1a", -0.0156, 0.4924, 0.5011], ["N", "1a", 0.306, 0.7283, 0.2637], ["N", "1a", 0.4571, 0.5292, 0.0028], ["N", "1a", 0.4993, 0.9915, 0.4647], ["N", "1a", 0.4844, 1.0218, 0.0003], ["N", "1a", 0.7856, 0.2355, 0.2286], ["N", "1a", 0.7611, 0.2556, 0.7613], ["N", "1a", 0.9554, 0.0111, 0.5071]], "relaxed_in": "r²SCAN", "starting_structure": "a calculated one from the Open Quantum Materials Database"}, "values": {"sites": {"La1": {"Vzz_1e21_V_per_m2": -5.04, "asymmetry": 0.87, "isotope": "139La", "quadrupole_coupling_size_MHz": 25.1, "highest_NQR_line_MHz": 4.94}, "La2": {"Vzz_1e21_V_per_m2": -8.13, "asymmetry": 0.71, "isotope": "139La", "quadrupole_coupling_size_MHz": 40.5, "highest_NQR_line_MHz": 8.21}, "La3": {"Vzz_1e21_V_per_m2": 5.77, "asymmetry": 0.94, "isotope": "139La", "quadrupole_coupling_size_MHz": 28.7, "highest_NQR_line_MHz": 5.57}, "La4": {"Vzz_1e21_V_per_m2": -9.99, "asymmetry": 0.34, "isotope": "139La", "quadrupole_coupling_size_MHz": 49.7, "highest_NQR_line_MHz": 10.5}, "V1": {"Vzz_1e21_V_per_m2": -3.47, "asymmetry": 0.72, "Vzz_axis": "towards a neighbouring N", "isotope": "51V", "quadrupole_coupling_size_MHz": 4.36, "highest_NQR_line_MHz": 0.883}, "V2": {"Vzz_1e21_V_per_m2": 3.15, "asymmetry": 0.82, "Vzz_axis": "at 70° to its shortest bond (to N)", "isotope": "51V", "quadrupole_coupling_size_MHz": 3.96, "highest_NQR_line_MHz": 0.788}, "V3": {"Vzz_1e21_V_per_m2": -2.79, "asymmetry": 0.72, "Vzz_axis": "at 43° to its shortest bond (to N)", "isotope": "51V", "quadrupole_coupling_size_MHz": 3.51, "highest_NQR_line_MHz": 0.71}, "V4": {"Vzz_1e21_V_per_m2": -3.33, "asymmetry": 0.47, "Vzz_axis": "along a", "isotope": "51V", "quadrupole_coupling_size_MHz": 4.19, "highest_NQR_line_MHz": 0.876}, "O1": {"Vzz_1e21_V_per_m2": 4.04, "asymmetry": 0.22, "isotope": "17O", "quadrupole_coupling_size_MHz": 2.5, "highest_NQR_line_MHz": 0.742}, "O2": {"Vzz_1e21_V_per_m2": 4.26, "asymmetry": 0.22, "isotope": "17O", "quadrupole_coupling_size_MHz": 2.64, "highest_NQR_line_MHz": 0.784}, "O3": {"Vzz_1e21_V_per_m2": 4.3, "asymmetry": 0.13, "isotope": "17O", "quadrupole_coupling_size_MHz": 2.66, "highest_NQR_line_MHz": 0.796}, "O4": {"Vzz_1e21_V_per_m2": 3.31, "asymmetry": 0.56, "isotope": "17O", "quadrupole_coupling_size_MHz": 2.05, "highest_NQR_line_MHz": 0.583}, "N1": {"Vzz_1e21_V_per_m2": 1.95, "asymmetry": 0.45, "isotope": "14N", "quadrupole_coupling_size_MHz": 0.966, "highest_NQR_line_MHz": 0.834}, "N2": {"Vzz_1e21_V_per_m2": -2.57, "asymmetry": 0.52, "isotope": "14N", "quadrupole_coupling_size_MHz": 1.27, "highest_NQR_line_MHz": 1.12}, "N3": {"Vzz_1e21_V_per_m2": 1.94, "asymmetry": 0.16, "isotope": "14N", "quadrupole_coupling_size_MHz": 0.96, "highest_NQR_line_MHz": 0.758}, "N4": {"Vzz_1e21_V_per_m2": -2.29, "asymmetry": 0.77, "isotope": "14N", "quadrupole_coupling_size_MHz": 1.13, "highest_NQR_line_MHz": 1.07}, "N5": {"Vzz_1e21_V_per_m2": 1.94, "asymmetry": 0.9, "isotope": "14N", "quadrupole_coupling_size_MHz": 0.958, "highest_NQR_line_MHz": 0.934}, "N6": {"Vzz_1e21_V_per_m2": 1.79, "asymmetry": 0.42, "isotope": "14N", "quadrupole_coupling_size_MHz": 0.886, "highest_NQR_line_MHz": 0.758}, "N7": {"Vzz_1e21_V_per_m2": 1.31, "asymmetry": 0.19, "isotope": "14N", "quadrupole_coupling_size_MHz": 0.647, "highest_NQR_line_MHz": 0.516}, "N8": {"Vzz_1e21_V_per_m2": 2.33, "asymmetry": 0.3, "isotope": "14N", "quadrupole_coupling_size_MHz": 1.15, "highest_NQR_line_MHz": 0.951}}}, "ground_state": {"method": "r²SCAN", "program": "dft", "energy_above_hull_meV_per_atom": 20, "magnetic_order": "none"}, "notes_on_the_results": {"notes": ["By Löwdin's projections, V1's d orbitals hold 3.40 electrons, and dxy + dx²−y² − (dxz + dyz)/2 − dz² is −0.07, with z along the axis of Vzz; V2's d orbitals hold 3.41 electrons, and dxy + dx²−y² − (dxz + dyz)/2 − dz² is +0.05, with z along the axis of Vzz; V4's d orbitals hold 3.45 electrons, and dxy + dx²−y² − (dxz + dyz)/2 − dz² is −0.17, with z along the axis of Vzz. These counts move charge from anions to cations, so they compare only between sites with like neighbours, and to about 0.03 electron. A positive imbalance makes Vzz more positive, but uneven p orbitals, which aren't counted, often outweigh it.", "Where the asymmetry is near 1, Vzz's sign and axis say little."]}, "run_times": {"this_property": ["r²SCAN single point with electric field gradients (20 atoms, 168 k-points): 26 s on 16 vCPUs (AMD EPYC).", "r²SCAN single point (20 atoms, 168 k-points): 37 s on 16 vCPUs (AMD EPYC).", "Together these used 17 vCPU-minutes."]}}